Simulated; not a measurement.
{"formula": "CaPdP", "space_group": "I4_1md", "property": "relaxed structure and formation energy", "method": {"name": "r²SCAN", "program": "dft", "known_error": "On compounds other than oxides and halides in our tests, it missed measured formation enthalpies by 0.06 eV per atom and volumes by 1.6% on average. Its competing phases and elements may have used any of our builds. Put on one zero, their energies agreed within 0.13 meV per atom in nine of ten, but about one magnetic run in fifty ended in another state."}, "notes": ["A learned potential took the relaxation's first steps, and DFT finished it. No distortion of lower symmetry was looked for, except any that an order of spins or orbitals brings, so the crystal may be unstable against one.", "The hull is built from a list of measured and predicted phases of these elements, in the same method. Most of those were relaxed by a learned potential and then loosely by DFT, which in a few left the potential's cell as it was.", "In our tests the cohesive energies of 22 transition metals missed by 0.4 eV per atom on average, and a compound carries its elements' errors in proportion.", "The states at the Fermi level are averaged over about 0.1 eV.", "The formation energy is relative to fcc Ca, fcc Pd (ferromagnetic in r²SCAN, unlike the real metal; the moments lower that metal by about 10 meV per Pd atom) and black P (measured enthalpies usually start from red P or else from white P, which lies higher)."], "structure": {"cell": {"a": 4.069, "c": 14.257}, "sites": [["Ca", "4a", 0, 0, 0], ["Pd", "4a", 0, 0, 0.4158], ["P", "4a", 0, 0, 0.5814]], "relaxed_in": "r²SCAN", "before_relaxation": {"source": "a calculated one from the Alexandria database", "space_group": "I4_1md", "cell": {"a": 4.088, "c": 14.36}, "sites": [["Ca", "4a", 0, 0, 0], ["Pd", "4a", 0, 0, 0.4164], ["P", "4a", 0, 0, 0.5815]]}}, "values": {"formation_energy_eV_per_atom": -1.127, "energy_above_hull_meV_per_atom": 5, "cohesive_energy_eV_per_atom": 4.32, "band_gap_eV": 0.0, "states_at_fermi_level_per_eV_per_atom": 0.33, "unenhanced_sommerfeld_coefficient_mJ_per_K2_per_mol_of_atoms": 0.78, "density_g_per_cm3": 4.99, "volume_Å3_per_atom": 19.67, "magnetic_order": "none", "dimensions_of_bonding": 3, "is_polar": true, "nearest_neighbours_Å": {"Pd–P": 2.36, "Ca–P": 3.1}, "neighbours": {"Ca": "6 P (4 at 3.10 and 2 at 3.15 Å) and 6 Pd at 3.12 Å [CaP₆ trigonal prism]", "Pd": "3 P at 2.36 Å [PdP₃ trigonal plane]", "P": "3 Pd at 2.36 Å and 6 Ca (4 at 3.10 and 2 at 3.15 Å)"}, "lowest_mixture_of_other_formulas": [{"formula": "Ca5Pd6P6", "space_group": "Pmma", "share_of_atoms": 0.735, "formation_energy_eV_per_atom": -1.083, "structure_is_from": "the Materials Project"}, {"formula": "Ca3P2", "space_group": "C2/m", "share_of_atoms": 0.154, "formation_energy_eV_per_atom": -1.334, "structure_is_from": "OQMD"}, {"formula": "Ca2Pd6P", "space_group": "R-3m", "share_of_atoms": 0.111, "formation_energy_eV_per_atom": -0.799, "structure_is_by_analogy": true}], "energy_above_that_mixture_meV_per_atom": -37}, "notes_on_the_results": {"notes": ["Through its 6 P, Ca shares faces with 2 Ca, edges with 6 Ca and 6 Pd, and corners with 12 Ca (Ca–P–Ca 135 to 136°) and 6 Pd. Through its 3 P, Pd shares edges with 6 Ca, and corners with 6 Ca and 6 Pd (Pd–P–Pd 119 to 121°).", "The crystal lies 5 meV per atom above another structure of this formula, one built by analogy with a form of CaPtP, in space group Pmc2_1. That structure has a formation energy of −1.133 eV per atom and 19.8 Å³ per atom, and is listed with 12 atoms in its primitive cell. On its own mesh of k-points, that structure's gap is 0.1 eV in r²SCAN (a full calculation, which looks between those k-points, may find it up to 1 eV narrower, or closed).", "No lower state came from starting with parallel spins."]}, "run_times": {"relaxation_and_ground_state": ["The learned potential PET-MAD, first guess at the structure, which DFT may not use (6 atoms): 15 s on 4 vCPUs (AMD EPYC).", "r²SCAN single point, 5 runs (6 atoms): from 7 s (72 k-points, spin-polarised) to 14 s (800 k-points) on 4 vCPUs (AMD EPYC), summing to 51 s.", "r²SCAN relaxation (6 atoms, 400 k-points, 5 steps): 18 s on 4 vCPUs (AMD EPYC).", "r²SCAN single point with band energies (6 atoms, 400 k-points, bands at 172 k-points): 22 s on 4 vCPUs (AMD EPYC).", "Together these used 7.1 vCPU-minutes."]}}